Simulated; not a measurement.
{"formula": "EuAu2GeSi", "space_group": "I4mm", "property": "magnetic ground state among collinear orders", "method": {"name": "r²SCAN", "program": "dft", "known_error": "On compounds whose moments are Eu's in our tests, it told rightly whether a magnet has a net moment or is an antiferromagnet in 40 of 65, gave a net moment to 25 of the 51 antiferromagnets, and gave moments to all 6 that have no magnetic order. Its competing phases and elements may have used any of our builds. Put on one zero, their energies agreed within 0.13 meV per atom in nine of ten, but about one magnetic run in fifty ended in another state."}, "notes": ["The moments are spins alone, and a site's is that within a sphere whose radius is about 0.4 of its atom's shortest bond.", "The values with spin–orbit coupling rest on a further run, with no atom moved and the spins started along c. All the others leave it out.", "r²SCAN puts Eu's filled 4f levels too high, which narrows the gap of a compound of divalent Eu or closes it, and its volume can be 5% too small.", "r²SCAN can choose the wrong magnetic order in a metal."], "caution": "Some of these results are doubtful; see the notes after them.", "structure": {"cell": {"a": 4.408, "c": 10.279}, "sites": [["Eu", "2a", 0, 0, 0], ["Au", "4b", 0, 0.5, 0.2446], ["Ge", "2a", 0, 0, 0.3909], ["Si", "2a", 0, 0, 0.6236]], "relaxed_in": "r²SCAN", "starting_structure": "a calculated one from the Open Quantum Materials Database"}, "values": {"magnetic_order": "antiferromagnetic", "kind_of_order_is_decided_in_this_method": true, "net_moment_μB_per_formula_unit": 0.0, "site_moments_μB": {"Eu": [6.79, -6.79]}, "with_spin_orbit": {"sizes_of_spin_moments_μB": {"Eu": 6.75}}, "without_it_on_the_same_k_points": {"sizes_of_spin_moments_μB": {"Eu": 6.79}}, "list_of_orders": [{"order": "the ground state's order (spins opposed in half of the Eu–Eu pairs at 4.42 Å and half at 6.00 Å)", "energy_meV_per_magnetic_atom": -9.9}, {"order": "spins opposed in all of the Eu–Eu pairs at 4.42 Å and half at 6.00 Å", "energy_meV_per_magnetic_atom": -8.1}, {"order": "spins opposed in none of the Eu–Eu pairs at 4.42 Å and all at 6.00 Å", "energy_meV_per_magnetic_atom": -3.2}, {"order": "parallel spins", "energy_meV_per_magnetic_atom": 0}]}, "ground_state": {"method": "r²SCAN", "program": "dft", "energy_above_hull_meV_per_atom": 0}, "notes_on_the_results": {"notes": ["By their coarse meshes of k-points, the list's energies can be several meV off.", "Spins are opposed in half of the Eu–Eu pairs at 4.41 Å and in half at 6.01 Å. The spins form alternating (101) layers, 4.1 Å apart.", "This is the lowest state found from four collinear starts. The list's distances and energies, per Eu, are from rougher runs with fewer k-points, on the structure relaxed from parallel spins. With the two compared states relaxed and with the full k-points, this state lies 8.6 meV per Eu below parallel spins.", "Spin–orbit coupling takes the ground state's density of states at the Fermi level from 0.47 to 0.60 per eV per atom."]}}